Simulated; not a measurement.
{"formula": "C11H12O5S", "space_group": "P-1", "property": "orbital make-up of the electronic states", "method": {"name": "r²SCAN+rVV10, with Löwdin's projections of the states", "program": "our DFT code", "known_error": "In our tests on 61 crystals, our DFT code and VASP agreed within 0.05 eV on a centre and 1 point on a share nine times in ten, but another choice of orbitals often changes a share by 10 to 60% of itself, and typically moves a centre by 0.1 eV, or by 0.3 for an early metal's d and 0.7 for a metal's p."}, "notes": ["Our DFT code projects the states on free atoms' orbitals, made orthogonal by Löwdin's method, and our own script averages over energy, so counts and shares are approximate.", "A shell's centre is the mean energy of the middle 80% of its filled states, over all its element's atoms, and its marks are the means around their 10% and 90% points. Its count includes its share of the bonds, so a formally empty shell has one too.", "What a shell has below the lowest energy that is counted, as in the 2s bands of N, O and F, is left out, so its count can be short.", "Energies are from the valence-band top, and states are counted down to −12 eV. A shell may have gaps between its marks, so its centre is a mean and needn't be a level. Weight in a distant band can pull a mark far out, and the centre too.", "The shares of the highest filled and the lowest empty state are means over any states that are degenerate with them. Those within 0.3 eV can differ, since a flatter band nearby can outweigh that state.", "The rest of the states lies in shells that aren't named, such as most elements' outer s, or in no orbital, as between the atoms.", "The remaining notes are on the crystal's structure and ground state.", "In a crystal of molecules, the gap in r²SCAN+rVV10 was typically 35 to 45% narrower than by G₀W₀ in our tests."], "structure": {"cell": {"a": 5.074, "b": 10.367, "c": 10.84, "alpha": 97.56, "beta": 102.26, "gamma": 101.93}, "sites": [["C", "2i", 0.0345, 0.2025, 0.4239], ["C", "2i", 0.0449, 0.7199, 0.6816], ["C", "2i", 0.1232, 0.5051, 0.8255], ["C", "2i", 0.1292, 0.0518, 0.869], ["C", "2i", 0.1579, 0.4059, 0.8972], ["C", "2i", 0.2078, 0.883, 0.5437], ["C", "2i", 0.2121, 0.6234, 0.6452], ["C", "2i", 0.2545, 0.5199, 0.7256], ["C", "2i", 0.3284, 0.323, 0.8697], ["C", "2i", 0.4255, 0.4356, 0.6993], ["C", "2i", 0.463, 0.3366, 0.7711], ["H", "2i", -0.0083, 0.5705, 0.8467], ["H", "2i", 0.0791, 0.9317, 0.1415], ["H", "2i", 0.0514, 0.3902, 0.9724], ["H", "2i", 0.144, 0.3325, 0.296], ["H", "2i", 0.1641, 0.2697, 0.5108], ["H", "2i", 0.1588, 0.1358, 0.3927], ["H", "2i", 0.154, 0.9699, 0.9208], ["H", "2i", 0.1691, 0.786, 0.7716], ["H", "2i", 0.1825, 0.0336, 0.7771], ["H", "2i", 0.3413, 0.9501, 0.4062], ["H", "2i", 0.4041, 0.7289, 0.2488], ["H", "2i", 0.4736, 0.5527, 0.3787], ["O", "2i", 0.1746, 0.8863, 0.4206], ["O", "2i", 0.2975, 0.2315, 0.0819], ["O", "2i", 0.3124, 0.6306, 0.5526], ["O", "2i", 0.3507, 0.8228, 0.0318], ["O", "2i", 0.4146, 0.9499, 0.6264], ["S", "2i", 0.372, 0.1964, 0.9625]], "relaxed_in": "r²SCAN+rVV10", "starting_structure": "a measured one from the Crystallography Open Database"}, "values": {"filled_shells": {"C 2p": {"electrons_per_atom": 2.8, "centre_eV": -4.48, "lower_mark_eV": -8.6, "upper_mark_eV": -0.9}, "H 1s": {"electrons_per_atom": 0.6, "centre_eV": -5.12, "lower_mark_eV": -9.2, "upper_mark_eV": -2.6}, "O 2p": {"electrons_per_atom": 4.7, "centre_eV": -3.22, "lower_mark_eV": -7.1, "upper_mark_eV": -0.8}, "S 3p": {"electrons_per_atom": 1.7, "centre_eV": -6.26, "lower_mark_eV": -9.4, "upper_mark_eV": -4.0}}, "shares_within_0.3_eV_of_the_valence_band_top_percent": {"O 2p": 68, "C 2p": 26, "H 1s": 2, "the rest": 4}, "shares_within_0.3_eV_of_the_conduction_band_bottom_percent": {"C 2p": 75, "O 2p": 16, "H 1s": 3, "S 3p": 1, "the rest": 5}, "shares_of_the_highest_filled_state_percent": {"O 2p": 69, "C 2p": 25, "H 1s": 2, "the rest": 4}, "shares_of_the_lowest_empty_state_percent": {"C 2p": 75, "O 2p": 16, "H 1s": 2, "S 3p": 1, "the rest": 5}}, "ground_state": {"method": "r²SCAN+rVV10", "program": "our DFT code", "energy_above_hull_meV_per_atom": 195, "magnetic_order": "none"}, "notes_on_the_results": {"notes": ["The remaining notes are on the crystal's structure and ground state.", "Its volume ends 5% smaller than in the measured structure from which it began. The calculation leaves out thermal and zero-point expansion."]}, "run_times": {"this_property": ["Our DFT code, r²SCAN+rVV10 single point with density of states (58 atoms, 45 k-points, 432-point k-mesh for the density of states): 2.0 min on 16 vCPUs (AMD EPYC)."]}}